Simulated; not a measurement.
{"material": "AlN/Al₀.₇₅Ga₀.₂₅N on Al₀.₇₅Ga₀.₂₅N(0001)", "family": "junctions of wurtzite nitrides and oxides", "design": {"substrate": "Al0.75Ga0.25N", "face": "0001", "first": "AlN", "second": "Al0.75Ga0.25N"}, "junction": "AlN/Al₀.₇₅Ga₀.₂₅N on Al₀.₇₅Ga₀.₂₅N(0001)", "substrate": "Al0.75Ga0.25N", "face": "0001", "method": "VASP. Each layer is strained to the substrate's lattice and relaxed in r²SCAN+rVV10. Its band edges are HSE06's, plus the shift that spin–orbit coupling gives the valence edge in r²SCAN. A superlattice of the two, relaxed in r²SCAN, lines them up. An alloy's conduction edge is the centre of its lowest unfolded valley.", "check_against_measurements": {"summary": "Against ten measured wurtzite junctions, all with GaN or ZnO as one side, changes in the barrier for holes were worse than predicting none. That comes from ScAlN on GaN, which missed a second-hand value (Jin et al., 2020, as quoted by Lonergan et al., 2026) by 0.79 eV. Our DFT code gives the same barrier within 0.01, and the cause is unchecked. Scandium was left out of these rules after that was seen. The other nine missed by 0.07 on average, where their measured barriers average only 0.11 and none is over 0.25, so they miss the bar too. Of four barriers for electrons, two came out at about half the measured value, and one at over twice it. Larger barriers are unchecked, and the gaps weren't scored.", "properties": {"barrier for electrons": {"bar": "missed, with only four measured junctions against the six needed, which were 0.18 eV off on barriers that average 0.33", "least_change_taken_as_resolved": "0.35 eV"}, "barrier for holes": {"bar": "missed, with an error in a change of 0.25 eV, or 0.09 without one junction with scandium, where predicting no change has 0.17 and the bar is half of that", "least_change_taken_as_resolved": "0.35 eV"}}, "failed": {"barrier for holes, counting one junction with scandium, which was then left out of the family": "an error in a change of 0.25 eV, against a bar of 0.09 and 0.17 for predicting no change"}}, "limits": "The atoms are at rest and the interfaces abrupt. Each layer is taken as coherent and uniform, whether or not it could be grown so. This method's gaps are mostly too small, by up to about 0.3 eV in cubic III–V compounds, 0.5 in cubic II–VI ones and 0.9 in ZnO, so it can close a narrow gap that is really open. On this polar face the layers' polarisation gives them fields. The barriers are the steps at the interfaces, without those. An alloy's small cell can split its top valence bands without any strain, which lifts its valence edge. The small cell also mixes the valleys, so the conduction edge can lie 0.3 eV above the cell's lowest level, and is then uncertain by about 0.1. The line-up is the mean over two cuts of the alloy's cell, of which the first is shown.", "definition": "A barrier is the step in energy that a carrier meets in passing from the first layer into the second, as the mean of the superlattice's two interfaces. For electrons it is the second layer's conduction edge less the first's, and for holes the first layer's valence edge less the second's.", "barriers_eV": {"HSE06": {"electrons": -0.45, "holes": -0.125}, "HSE06 with spin–orbit coupling": {"electrons": -0.45, "holes": -0.126}}, "alignment_as_calculated": "of type I, with both carriers in the second layer, though its smaller barrier is near enough to zero for the method's error to change the type", "fields_along_0001_in_the_superlattices_layers_MV_per_cm": [1.9, -2.0], "first_layer": {"material": "AlN", "cell": "four atoms", "unstrained_a_by_Vegards_law_A": 3.102, "mean_strain_in_plane_percent": 0.64, "strain_along_growth_axis_percent": -0.37, "mean_tensile_stress_in_plane_GPa": 3.1, "mean_bond_lengths_A": {"Al–N": 1.894}, "band_gap_eV": {"HSE06": 5.496, "HSE06 with spin–orbit coupling": 5.496}, "HSE06_valleys_above_conduction_edge_eV": {"Γ": [-0.0], "U": [0.76, 0.76, 0.76], "K": [0.85], "M": [1.56, 1.56, 1.56]}, "r2SCAN_splitting_of_top_two_valence_bands_eV": 0.306, "structure_before_relaxing": {"cell_A": [[3.122, 0.0, 0.0], [-1.561, 2.704, 0.0], [0.0, 0.0, 4.951]], "symbols": ["Al", "N", "Al", "N"], "positions_A": [[0.0, 1.802, 1.238], [0.0, 1.802, 3.094], [1.561, 0.901, 3.713], [1.561, 0.901, 0.619]]}, "structure_after_relaxing": {"cell_A": [[3.122, 0.0, 0.0], [-1.561, 2.704, 0.0], [0.0, 0.0, 4.952]], "symbols": ["Al", "N", "Al", "N"], "positions_A": [[0.0, 1.802, 1.217], [-0.0, 1.802, 3.116], [1.561, 0.901, 3.693], [1.561, 0.901, 0.64]]}}, "second_layer": {"material": "Al0.75Ga0.25N", "cell": "one special quasirandom structure of 32 atoms", "unstrained_a_by_Vegards_law_A": 3.122, "mean_strain_in_plane_percent": 0.0, "strain_along_growth_axis_percent": 0.14, "mean_tensile_stress_in_plane_GPa": 0.3, "mean_bond_lengths_A": {"Al–N": 1.891, "Ga–N": 1.942}, "band_gap_eV": {"HSE06": 4.921, "HSE06 with spin–orbit coupling": 4.92}, "HSE06_valleys_above_conduction_edge_eV": {"Γ": [0.0], "U": [1.11, 1.12, 1.11], "K": [1.4], "M": [1.92, 1.94, 1.92]}, "r2SCAN_splitting_of_top_two_valence_bands_by_strain_and_the_cells_low_symmetry_eV": 0.087, "structure_before_relaxing": {"cell_A": [[6.244, 0.0, 0.0], [-3.122, 5.407, 0.0], [0.0, 0.0, 10.046]], "symbols": ["Al", "N", "Al", "N", "Al", "N", "Ga", "N", "Al", "N", "Ga", "N", "Al", "N", "Al", "N", "Al", "N", "Al", "N", "Al", "N", "Ga", "N", "Al", "N", "Al", "N", "Ga", "N", "Al", "N"], "positions_A": [[0.0, 1.802, 1.256], [0.0, 1.802, 3.139], [1.561, 0.901, 3.767], [1.561, 0.901, 0.628], [0.0, 1.802, 6.279], [0.0, 1.802, 8.162], [1.561, 0.901, 8.79], [1.561, 0.901, 5.651], [-1.561, 4.506, 1.256], [-1.561, 4.506, 3.139], [0.0, 3.605, 3.767], [0.0, 3.605, 0.628], [-1.561, 4.506, 6.279], [-1.561, 4.506, 8.162], [0.0, 3.605, 8.79], [0.0, 3.605, 5.651], [3.122, 1.802, 1.256], [3.122, 1.802, 3.139], [4.683, 0.901, 3.767], [4.683, 0.901, 0.628], [3.122, 1.802, 6.279], [3.122, 1.802, 8.162], [4.683, 0.901, 8.79], [4.683, 0.901, 5.651], [1.561, 4.506, 1.256], [1.561, 4.506, 3.139], [3.122, 3.605, 3.767], [3.122, 3.605, 0.628], [1.561, 4.506, 6.279], [1.561, 4.506, 8.162], [3.122, 3.605, 8.79], [3.122, 3.605, 5.651]]}, "structure_after_relaxing": {"cell_A": [[6.244, 0.0, 0.0], [-3.122, 5.407, 0.0], [0.0, 0.0, 10.06]], "symbols": ["Al", "N", "Al", "N", "Al", "N", "Ga", "N", "Al", "N", "Ga", "N", "Al", "N", "Al", "N", "Al", "N", "Al", "N", "Al", "N", "Ga", "N", "Al", "N", "Al", "N", "Ga", "N", "Al", "N"], "positions_A": [[0.001, 1.805, 1.256], [0.003, 1.763, 3.144], [1.561, 0.899, 3.757], [1.564, 0.904, 0.691], [0.001, 1.797, 6.262], [-0.001, 1.84, 8.153], [1.563, 0.904, 8.794], [1.561, 0.897, 5.667], [-1.564, 4.503, 1.244], [-1.596, 4.526, 3.134], [-0.003, 3.606, 3.754], [-0.003, 3.602, 0.647], [-1.566, 4.507, 6.274], [-1.564, 4.468, 8.176], [-0.007, 3.603, 8.799], [-0.033, 3.588, 5.699], [3.12, 1.808, 1.267], [3.119, 1.803, 3.166], [4.683, 0.901, 3.746], [4.68, 0.906, 0.702], [3.122, 1.804, 6.247], [3.122, 1.844, 8.141], [4.68, 0.912, 8.808], [4.684, 0.936, 5.644], [1.563, 4.5, 1.24], [1.595, 4.522, 3.138], [3.124, 3.605, 3.749], [3.125, 3.599, 0.643], [1.569, 4.506, 6.28], [1.563, 4.47, 8.235], [3.128, 3.601, 8.802], [3.158, 3.589, 5.64]]}}, "superlattice_before_relaxing": {"cell_A": [[6.244, 0.0, 0.0], [-3.122, 5.407, 0.0], [0.0, 0.0, 29.945]], "symbols": ["Al", "N", "Al", "N", "Al", "N", "Al", "N", "Al", "N", "Al", "N", "Al", "N", "Al", "N", "Al", "N", "Al", "N", "Al", "N", "Al", "N", "Al", "N", "Al", "N", "Al", "N", "Al", "N", "Al", "N", "Al", "N", "Al", "N", "Al", "N", "Al", "N", "Al", "N", "Al", "N", "Al", "N", "Al", "N", "Al", "N", "Al", "N", "Ga", "N", "Al", "N", "Ga", "N", "Al", "N", "Al", "N", "Al", "N", "Al", "N", "Al", "N", "Ga", "N", "Al", "N", "Al", "N", "Ga", "N", "Al", "N", "Al", "N", "Al", "N", "Al", "N", "Ga", "N", "Al", "N", "Al", "N", "Al", "N", "Al", "N"], "positions_A": [[0.0, 1.802, 1.217], [0.0, 1.802, 3.116], [1.561, 0.901, 3.693], [1.561, 0.901, 0.64], [0.0, 1.802, 6.169], [0.0, 1.802, 8.067], [1.561, 0.901, 8.645], [1.561, 0.901, 5.592], [0.0, 1.802, 11.12], [0.0, 1.802, 13.019], [1.561, 0.901, 13.596], [1.561, 0.901, 10.543], [-1.561, 4.506, 1.217], [-1.561, 4.506, 3.116], [-0.0, 3.605, 3.693], [-0.0, 3.605, 0.64], [-1.561, 4.506, 6.169], [-1.561, 4.506, 8.067], [-0.0, 3.605, 8.645], [-0.0, 3.605, 5.592], [-1.561, 4.506, 11.12], [-1.561, 4.506, 13.019], [-0.0, 3.605, 13.596], [-0.0, 3.605, 10.543], [3.122, 1.802, 1.217], [3.122, 1.802, 3.116], [4.683, 0.901, 3.693], [4.683, 0.901, 0.64], [3.122, 1.802, 6.169], [3.122, 1.802, 8.067], [4.683, 0.901, 8.645], [4.683, 0.901, 5.592], [3.122, 1.802, 11.12], [3.122, 1.802, 13.019], [4.683, 0.901, 13.596], [4.683, 0.901, 10.543], [1.561, 4.506, 1.217], [1.561, 4.506, 3.116], [3.122, 3.605, 3.693], [3.122, 3.605, 0.64], [1.561, 4.506, 6.169], [1.561, 4.506, 8.067], [3.122, 3.605, 8.645], [3.122, 3.605, 5.592], [1.561, 4.506, 11.12], [1.561, 4.506, 13.019], [3.122, 3.605, 13.596], [3.122, 3.605, 10.543], [0.001, 1.805, 16.111], [0.003, 1.763, 17.999], [1.561, 0.899, 18.613], [1.564, 0.904, 15.546], [0.001, 1.797, 21.117], [-0.001, 1.84, 23.008], [1.563, 0.904, 23.65], [1.561, 0.897, 20.522], [-1.564, 4.503, 16.099], [-1.596, 4.526, 17.989], [-0.003, 3.606, 18.61], [-0.003, 3.602, 15.502], [-1.566, 4.507, 21.129], [-1.564, 4.468, 23.031], [-0.007, 3.603, 23.654], [-0.033, 3.588, 20.554], [3.12, 1.808, 16.122], [3.119, 1.803, 18.021], [4.683, 0.901, 18.601], [4.68, 0.906, 15.557], [3.122, 1.804, 21.102], [3.122, 1.844, 22.996], [4.68, 0.912, 23.663], [4.684, 0.936, 20.499], [1.563, 4.5, 16.096], [1.595, 4.522, 17.993], [3.124, 3.605, 18.604], [3.125, 3.599, 15.498], [1.569, 4.506, 21.135], [1.563, 4.47, 23.09], [3.128, 3.601, 23.657], [3.158, 3.589, 20.496], [0.001, 1.805, 26.171], [0.003, 1.763, 28.059], [1.561, 0.899, 28.673], [1.564, 0.904, 25.606], [-1.564, 4.503, 26.159], [-1.596, 4.526, 28.049], [-0.003, 3.606, 28.67], [-0.003, 3.602, 25.562], [3.12, 1.808, 26.182], [3.119, 1.803, 28.081], [4.683, 0.901, 28.661], [4.68, 0.906, 25.617], [1.563, 4.5, 26.156], [1.595, 4.522, 28.053], [3.124, 3.605, 28.664], [3.125, 3.599, 25.558]]}, "superlattice_after_relaxing": {"cell_A": [[6.244, 0.0, 0.0], [-3.122, 5.407, 0.0], [0.0, 0.0, 29.945]], "symbols": ["Al", "N", "Al", "N", "Al", "N", "Al", "N", "Al", "N", "Al", "N", "Al", "N", "Al", "N", "Al", "N", "Al", "N", "Al", "N", "Al", "N", "Al", "N", "Al", "N", "Al", "N", "Al", "N", "Al", "N", "Al", "N", "Al", "N", "Al", "N", "Al", "N", "Al", "N", "Al", "N", "Al", "N", "Al", "N", "Al", "N", "Al", "N", "Ga", "N", "Al", "N", "Ga", "N", "Al", "N", "Al", "N", "Al", "N", "Al", "N", "Al", "N", "Ga", "N", "Al", "N", "Al", "N", "Ga", "N", "Al", "N", "Al", "N", "Al", "N", "Al", "N", "Ga", "N", "Al", "N", "Al", "N", "Al", "N", "Al", "N"], "positions_A": [[-0.0, 1.794, 1.218], [-0.0, 1.798, 3.115], [1.562, 0.901, 3.698], [1.56, 0.899, 0.62], [0.0, 1.802, 6.176], [0.0, 1.802, 8.073], [1.561, 0.9, 8.656], [1.562, 0.901, 5.594], [-0.0, 1.802, 11.137], [-0.0, 1.802, 13.035], [1.562, 0.901, 13.613], [1.561, 0.9, 10.554], [-1.567, 4.509, 1.221], [-1.564, 4.507, 3.116], [0.0, 3.604, 3.691], [0.0, 3.605, 0.681], [-1.56, 4.505, 6.175], [-1.561, 4.505, 8.073], [0.0, 3.604, 8.657], [0.0, 3.604, 5.591], [-1.561, 4.505, 11.138], [-1.561, 4.505, 13.035], [0.0, 3.604, 13.62], [0.0, 3.604, 10.555], [3.122, 1.801, 1.205], [3.122, 1.801, 3.107], [4.682, 0.901, 3.698], [4.684, 0.899, 0.618], [3.122, 1.801, 6.178], [3.122, 1.802, 8.075], [4.683, 0.9, 8.656], [4.682, 0.901, 5.595], [3.122, 1.802, 11.135], [3.122, 1.802, 13.031], [4.682, 0.901, 13.615], [4.684, 0.9, 10.554], [1.567, 4.509, 1.221], [1.564, 4.507, 3.116], [3.122, 3.603, 3.698], [3.122, 3.606, 0.623], [1.561, 4.505, 6.175], [1.561, 4.505, 8.073], [3.122, 3.604, 8.657], [3.122, 3.603, 5.595], [1.561, 4.505, 11.138], [1.561, 4.506, 13.035], [3.122, 3.603, 13.616], [3.122, 3.605, 10.554], [0.001, 1.798, 16.093], [0.002, 1.761, 17.988], [1.561, 0.9, 18.6], [1.563, 0.902, 15.507], [0.001, 1.799, 21.107], [-0.0, 1.842, 23.004], [1.563, 0.905, 23.643], [1.56, 0.899, 20.514], [-1.564, 4.509, 16.091], [-1.596, 4.53, 17.983], [-0.004, 3.605, 18.595], [0.0, 3.605, 15.518], [-1.567, 4.508, 21.118], [-1.564, 4.47, 23.026], [-0.007, 3.604, 23.646], [-0.034, 3.589, 20.547], [3.121, 1.801, 16.1], [3.12, 1.801, 18.007], [4.682, 0.904, 18.592], [4.681, 0.902, 15.511], [3.121, 1.806, 21.093], [3.121, 1.846, 22.992], [4.679, 0.913, 23.655], [4.684, 0.939, 20.494], [1.564, 4.508, 16.095], [1.595, 4.527, 17.992], [3.125, 3.604, 18.589], [3.121, 3.602, 15.511], [1.568, 4.507, 21.124], [1.562, 4.471, 23.087], [3.128, 3.603, 23.649], [3.158, 3.589, 20.487], [0.0, 1.807, 26.167], [0.001, 1.765, 28.06], [1.561, 0.9, 28.662], [1.564, 0.905, 25.608], [-1.564, 4.503, 26.155], [-1.596, 4.524, 28.052], [0.001, 3.607, 28.671], [-0.004, 3.603, 25.559], [3.121, 1.81, 26.178], [3.121, 1.805, 28.082], [4.683, 0.9, 28.658], [4.68, 0.908, 25.615], [1.564, 4.502, 26.148], [1.597, 4.523, 28.048], [3.122, 3.605, 28.666], [3.125, 3.6, 25.554]]}, "run_times": ["r²SCAN+rVV10 relaxation of a strained layer in VASP, 2 runs (4 to 32 atoms): 82 to 796 s each on 16 vCPUs (AMD EPYC).", "r²SCAN and HSE06 levels of a strained layer in VASP, 2 runs (4 to 32 atoms): 66 to 1,219 s each on 16 vCPUs (AMD EPYC, Intel Xeon).", "r²SCAN levels of a strained layer, without and with spin–orbit coupling, in VASP, 2 runs (4 to 32 atoms): 46 to 650 s each on 16 vCPUs (AMD EPYC).", "r²SCAN relaxation of the superlattice in VASP, 2 runs (96 atoms): 717 to 2,214 s each on 60 vCPUs (AMD EPYC)."]}